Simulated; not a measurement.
{"formula": "Tl2BiSbTe4", "space_group": "P2/m", "property": "orbital make-up of the electronic states", "method": {"name": "r²SCAN+rVV10, with Löwdin's projections of the states", "program": "our DFT code", "known_error": "In our tests on 61 crystals, our DFT code and VASP agreed within 0.05 eV on a centre and 1 point on a share nine times in ten, but another choice of orbitals often changes a share by 10 to 60% of itself, and typically moves a centre by 0.1 eV, or by 0.3 for an early metal's d and 0.7 for a metal's p."}, "notes": ["Our DFT code projects the states on free atoms' orbitals, made orthogonal by Löwdin's method, and our own script averages over energy, so counts and shares are approximate.", "A shell's centre is the mean energy of the middle 80% of its filled states, over all its element's atoms, and its marks are the means around their 10% and 90% points. Its count includes its share of the bonds, so a formally empty shell has one too.", "Energies are from the valence-band top, and states are counted down to −17 eV. A shell may have gaps between its marks, so its centre is a mean and needn't be a level. Weight in a distant band can pull a mark far out, and the centre too.", "The shares of the highest filled and the lowest empty state are means over any states that are degenerate with them. Those within 0.3 eV can differ, since a flatter band nearby can outweigh that state.", "The rest of the states lies in shells that aren't named, such as most elements' outer s, or in no orbital, as between the atoms.", "These states are calculated without spin–orbit coupling, which would split Bi 6p, Sb 5p, Te 5p and Tl 6p, and could mix or swap the make-up of the band edges.", "The remaining notes are on the crystal's structure and ground state.", "Without spin–orbit coupling, the gap in r²SCAN+rVV10 of a compound of Pb, Bi or Po can be far wider than the real one, as it is in PbTe and Bi₂Te₃.", "With spin–orbit coupling a gap in r²SCAN+rVV10 is usually too narrow, so it needn't be nearer the real one than the gap without."], "values": {"filled_shells": {"Tl 6s": {"electrons_per_atom": 1.9, "centre_eV": -5.26, "lower_mark_eV": -6.6, "upper_mark_eV": -1.2}, "Tl 6p": {"electrons_per_atom": 1.2, "centre_eV": null, "lower_mark_eV": null, "upper_mark_eV": -1.2}, "Bi 6s": {"electrons_per_atom": 2.0, "centre_eV": -11.06, "lower_mark_eV": -13.1, "upper_mark_eV": -4.8}, "Bi 6p": {"electrons_per_atom": 2.6, "centre_eV": null, "lower_mark_eV": null, "upper_mark_eV": -2.0}, "Sb 5s": {"electrons_per_atom": 1.9, "centre_eV": -8.92, "lower_mark_eV": -12.2, "upper_mark_eV": -1.9}, "Sb 5p": {"electrons_per_atom": 2.7, "centre_eV": null, "lower_mark_eV": null, "upper_mark_eV": -2.2}, "Te 5s": {"electrons_per_atom": 1.8, "centre_eV": -11.11, "lower_mark_eV": -12.5, "upper_mark_eV": -7.7}, "Te 5p": {"electrons_per_atom": 4.3, "centre_eV": -2.53, "lower_mark_eV": -5.7, "upper_mark_eV": -0.9}}, "shares_within_0.3_eV_of_the_valence_band_top_percent": {"Te 5p": 61, "Tl 6s": 18, "Sb 5s": 5, "Sb 5p": 4, "Bi 6p": 3, "Tl 6p": 2, "Te 5s": 2, "Bi 6s": 1, "the rest": 2}, "shares_within_0.3_eV_of_the_conduction_band_bottom_percent": {"Sb 5p": 31, "Te 5p": 17, "Tl 6p": 16, "Te 5s": 16, "Bi 6p": 15, "Tl 6s": 1, "the rest": 3}, "shares_of_the_highest_filled_state_percent": {"Te 5p": 65, "Tl 6s": 21, "Sb 5s": 9, "Bi 6s": 2, "the rest": 3}, "shares_of_the_lowest_empty_state_percent": {"Sb 5p": 33, "Te 5s": 20, "Bi 6p": 20, "Tl 6p": 16, "Te 5p": 8, "the rest": 3}}, "structure": {"cell": {"a": 7.76, "b": 4.48, "c": 8.24, "beta": 108.25}, "sites": [["Tl", "1a", 0, 0, 0], ["Tl", "1e", 0.5, 0.5, 0], ["Bi", "1f", 0, 0.5, 0.5], ["Sb", "1g", 0.5, 0, 0.5], ["Te", "2m", 0.2461, 0, 0.7246], ["Te", "2n", 0.2642, 0.5, 0.2782]], "relaxed_in": "r²SCAN+rVV10", "starting_structure": "a calculated one from the Materials Project"}, "ground_state": {"method": "r²SCAN+rVV10", "program": "our DFT code", "energy_above_hull_meV_per_atom": 2, "magnetic_order": "none"}, "notes_on_the_results": {"notes": ["Part of Tl 6p lies far down, among the s bands, which pull its lower mark down to −11.7 eV, and can pull its centre too, which comes out at −4.20 eV, so neither is given as a value.", "Part of Bi 6p lies far down, among the s bands, which pull its lower mark down to −9.2 eV, and can pull its centre too, which comes out at −3.81 eV, so neither is given as a value.", "Part of Sb 5p lies far down, among the s bands, which pull its lower mark down to −8.9 eV, and can pull its centre too, which comes out at −3.89 eV, so neither is given as a value."]}, "run_times": {"this_property": ["Our DFT code, r²SCAN+rVV10 single point with density of states (8 atoms, 112 k-points, 728-point k-mesh for the density of states): 19 s on 16 vCPUs (AMD EPYC)."]}}